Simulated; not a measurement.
{"formula": "Y3Mg4Pt4", "space_group": "Immm", "property": "optical response and colour of a metal", "method": {"name": "r²SCAN", "program": "our DFT code", "known_error": "In our tests on 21 metals, its reflectance near 633 nm missed the measured one by 4 percentage points in the median, but by 19 to 28 in copper, TiN and AuAl₂, and in an earlier test by 38 in VN."}, "notes": ["The spectrum is that of independent particles, without local fields or spin–orbit coupling. The free electrons' damping isn't calculated, but taken as 0.1 eV. The transitions between bands are smeared by 0.1 eV, and their lifetimes, which would smooth peaks and dips, are left out.", "A reflectance is a flat surface's at normal incidence, and the colour is that of its mirror reflection in daylight. They and ε are means over polarisations. The film is free-standing and has that mean ε, and the sunlight is AM1.5G. The sphere is far smaller than the wavelength, and a value for a range is a mean over photon energy.", "The lowest plasmon is taken as the first energy at which ε₁ rises through zero with an ε₂ under 2, or under 5 if that zero is sharp. The strongest peak of energy loss can lie far higher. Over 8 eV ε₁ often grazes zero, so the plasmon can be many eV wide, and another zero could have counted. Its energy hasn't been tested against measurement."], "structure": {"cell": {"a": 3.878, "b": 7.956, "c": 14.805}, "sites": [["Y", "2a", 0, 0, 0], ["Y", "4j", 0.5, 0, 0.3871], ["Mg", "8l", 0, 0.3082, 0.327], ["Pt", "4h", 0, 0.201, 0.5], ["Pt", "4i", 0, 0, 0.2377]], "relaxed_in": "r²SCAN", "starting_structure": "a calculated one from the Alexandria database"}, "values": {"unscreened_plasma_energy_of_free_electrons_eV": 3.65, "least_unscreened_plasma_energy_over_polarisations_eV": 3.42, "polarisation_of_plasmon_and_onset": "along a", "lowest_plasmon_eV": 10.89, "interband_onset_eV": null, "reflectance_percent": {"450 nm": 52, "550 nm": 63, "633 nm": 66, "650 nm": 66}, "permittivity_at_633_nm": {"ε1": -10, "ε2": 16}, "interband_ε2": {"0.5 eV": 80, "0.75 eV": 58, "1 eV": 46, "1.25 eV": 32, "1.5 eV": 24, "2 eV": 16, "3 eV": 7.9, "5 eV": 5.1}, "plasmonic_quality_−ε1/ε2_at_633_nm": 0.63, "colour_CIELAB": {"L*": 83, "a*": -1, "b*": 9, "C*": 9}, "sunlight_absorbed_by_an_opaque_piece_percent": 35, "daylight_through_a_10_nm_film_percent": 30, "width_of_hyperbolic_range_eV": 0.0, "absorption_of_a_small_sphere_in_water_um2_per_um3": {"400 to 700 nm": 24, "700 to 1350 nm": 4.6}, "mean_interband_ε2_from_800_to_2500_nm": 45}, "ground_state": {"method": "r²SCAN", "program": "our DFT code", "energy_above_hull_meV_per_atom": 39, "magnetic_order": "none"}, "repeats": [{"of": "a metal's optical spectrum", "report": ["Where the record gives no value, any figure that this repeat has for it isn't a value either.", "Optical spectrum by independent particles, in VASP with r²SCAN, on the structure that r²SCAN relaxed in our DFT code, without local fields or spin–orbit coupling. It takes from our DFT code what the highest bands add to ε₁. The free electrons' damping isn't calculated, but taken as 0.1 eV. VASP smears the transitions by 0.25 eV, against 0.1 in our DFT code, so more of the lowest ones' absorption can show at 0.5 eV.", "The free electrons' plasma energy is 3.44 eV (4.1 along a, 3.4 along b and 2.6 along c). The plasmon is given for light polarised along a, where the crystal conducts best. With the other transitions, the lowest plasmon lies at 10.96 eV, where that polarisation's ε₁ rises through zero and ε₂, with the free electrons' part, is 1.6.", "The transitions between bands give a mean ε₂ of 92 at 0.5 eV, 45 at 1 eV, 16 at 2 eV, 8.4 at 3 eV and 5.3 at 5 eV. For light polarised along a, their ε₂ is already over 1 at 0.3 eV, the lowest energy that is looked at, so no onset is given. A clear window, in which it stays under 1 just above the plasmon, is looked for only where the plasmon lies under 5 eV.", "At 633 nm (1.96 eV) the mean ε is −9.4 + 17i, so that −ε₁/ε₂ is 0.56, and a flat surface reflects 64%, as a mean over polarisations. By axis, ε is −6.5 + 19i along a, −7.0 + 17i along b and −15 + 15i along c. By axis it reflects 60% along a, 60% along b and 72% along c, a contrast of 12 points.", "It reflects 53% at 450 nm, 62% at 550 nm and 65% at 650 nm. In daylight that is a lightness L* of 83, with a* = −1 (red is positive and green negative) and b* = 8 (yellow is positive and blue negative), for a chroma of 8.", "An opaque piece absorbs 35% of sunlight (AM1.5G), and a free film 10 nm thick, with its ε averaged over directions, would pass 30% of daylight.", "A sphere of it in water, far smaller than the wavelength, has a cross-section for absorption, in μm² for each μm³, of 23 from 400 to 700 nm and 4.6 from 700 to 1350 nm, as means over photon energy. It has no strong, clear peak between 0.5 and 5 eV, but rises to 86 by 5 eV. The sphere's plasmon needs ε₁ near −3.5 and a small ε₂.", "From 800 to 2500 nm the transitions between bands give a mean ε₂ of 47. Within that range their ε₂ is 92 at 0.5 eV, 57 at 0.75 eV, 45 at 1 eV, 34 at 1.25 eV and 26 at 1.5 eV.", "Between 0.3 and 8 eV, ε₁ has opposite signs for two polarisations over no range that is 0.05 eV wide, so it isn't hyperbolic.", "These values are from the mean of the spectra on several k-meshes, whose plasma energies are 3.4, 3.4 and 3.6 eV."]}], "notes_on_the_results": {"notes": ["The free electrons' plasma energy is 3.65 eV (4.0 along a, 3.4 along b and 3.5 along c). The plasmon is given for light polarised along a, where the crystal conducts best. With the transitions between bands, the lowest plasmon lies at 10.89 eV, where that polarisation's ε₁ rises through zero and ε₂, with the free electrons' part, is 1.5.", "For light polarised along a, the ε₂ of the transitions between bands is already over 1 at 0.3 eV, the lowest energy that is looked at, so no onset is given. A clear window, in which it stays under 1 just above the plasmon, is looked for only where the plasmon lies under 5 eV.", "At 633 nm, by axis, ε is −6.6 + 19i along a, −8.0 + 15i along b and −16 + 15i along c. Depending on the polarisation, it reflects 61% along a, 62% along b and 75% along c, a contrast of 14 points.", "The absorption of a small sphere of it in water has no strong, clear peak between 0.5 and 5 eV, but rises to 91 μm² per μm³ by 5 eV. The sphere's plasmon needs ε₁ near −3.5 and a small ε₂.", "From 6.50 eV to 6.69 eV, ε₁ is negative for one polarisation and positive for another. But to count as hyperbolic it has to be larger in size than ε₂ in both, and no such range is 0.05 eV wide. Within that stretch it comes nearest at 6.60 eV, where ε is −1.9 + 4.4i along a, 0.17 + 4.0i along b and −2.2 + 4.1i along c."]}, "run_times": {"this_property": ["Our DFT code, r²SCAN single point with independent-particle optics (11 atoms, 288 k-points, 144-point k-mesh for the optics, 176 bands, k·p interpolation between the k-points): 2.3 min on 4 vCPUs (AMD EPYC)."]}}